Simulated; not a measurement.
{"property": "migration barrier, by several methods", "host": "CdTe", "host_structure": "zinc-blende", "defect": "interstitial Mo", "charge": 1, "unpaired_electrons": 5, "definition": "The highest point of the lowest path that was found on which the guest can travel without end in at least one direction, counted from the defect's lowest form (a form is a relaxed local minimum), at a fixed charge and spin. As for diffusion in equilibrium, the path needn't pass through that form, though a guest that starts there has to get out of it first. The guest may take a host atom's site while that atom stays beside it (within 3.3 Å for the lowest form, unless the path has a lower one, and about 4.7 Å on the way, or 0.3 Å more in the larger cell). It leaves out the energy to form the defect, and any trapping at others. That path is r²SCAN's, for travel in all three dimensions. A rough first look in r²SCAN tried the charges +4, +3, +2, +1 and 0. This one was taken as the lowest of those over part of the gap. It needn't be the stable one at a given Fermi level.", "in_every_method": "The structures are r²SCAN's, in fixed supercells on the host's r²SCAN lattice, and the other methods' values are at those. A method shares the doubts of those that it builds on. There is no zero-point, thermal or spin–orbit term, and the two functionals have no added dispersion term. The number of unpaired electrons is held. A charged cell has a uniform background, and no correction, which would nearly cancel in a barrier.", "check_against_measurements": "Only the two functionals were set against measurements of anything like this defect. The search can miss a lower form or path, which no later method would mend, and a measured barrier can include trapping or be along a harder direction.", "methods": [{"method": "r²SCAN", "program": "dft", "how": "Plane-wave PAW DFT, on the host's r²SCAN lattice, with the supercell fixed and all atoms free. Forms were relaxed from many starts and joined by climbing-image elastic bands, in r²SCAN at 420 eV, in 64 sites with 2×2×2 k-points. The search then went on from its low forms and hops in 128 sites with one mean-value k-point. In all it took 55 relaxations and 20 bands in r²SCAN. r²SCAN's barrier is from single points on the deciding structures, at 520 eV with 2×2×2 k-points. Those runs were made earlier, and aren't among the times below.", "known_error": "It missed 10 loosely measured barriers of interstitials, most in nitrides, by 0.43 eV on average (at worst 1.15 too low).", "barrier_eV": 0.23}, {"method": "HSE06", "program": "dft", "how": "r²SCAN's value, plus the change from r²SCAN to HSE06 in self-consistent single points, in 64 sites at 520 eV with 2×2×2 k-points.", "known_error": "With its own structures it did about as well as r²SCAN on those.", "barrier_eV": 0.24}, {"method": "RPA+ on r²SCAN's orbitals", "program": "dft", "how": "r²SCAN's value, plus the change from r²SCAN to exact exchange with random-phase correlation and a local short-range correction, evaluated once on r²SCAN's orbitals. That is for the whole cell of 64 sites at 500 eV, without the cores' correlation, at the one k-point (½, ½, 0).", "known_error": "It wasn't checked on this sort of defect, and was no nearer than r²SCAN to other guests' measured barriers. Another k-point moved its change by up to 0.24 eV in a test with a small gap, and by 0.03 or less in four others.", "barrier_eV": 0.25, "each_run_with_its_scf": ["133.5 minutes on 60 vCPUs, with 57 GiB", "119.7 minutes on 60 vCPUs, with 57 GiB"]}, {"method": "RPA+ on HSE06's orbitals", "program": "dft", "how": "HSE06's value, plus the change from HSE06 to exact exchange with random-phase correlation and a local short-range correction, evaluated once on HSE06's orbitals. That is for the whole cell of 64 sites at 500 eV, without the cores' correlation, at the one k-point (½, ½, 0).", "known_error": "It wasn't checked on this sort of defect, and was no nearer than r²SCAN to other guests' measured barriers. Other k-points moved its change by up to 0.05 eV in five hops in Si and Ge.", "barrier_eV": 0.25, "each_run_with_its_scf": ["160.1 minutes on 60 vCPUs, with 71 GiB", "99.3 minutes on 60 vCPUs, with 70 GiB"]}, {"method": "CCSD(T) embedded in RPA+", "program": "dft", "how": "The value in RPA+ on HSE06's orbitals, plus the change when coupled cluster with singles, doubles and perturbative triples replaces it for a region around the defect, in the same cell and at the same k-point. It keeps about 8 to 11 virtual natural orbitals for each occupied one, with an MP2 correction for more. The rest of the crystal stays in RPA+.", "known_error": "It wasn't checked on this sort of defect, and was no nearer than r²SCAN to other guests' measured barriers. A larger region or more virtual orbitals moved it by up to 0.03 eV in five simple closed-shell hops.", "why_null": "It wasn't run, since a region of whole shells, with all the nearest neighbours of the atoms that change, would have over about 33 occupied orbitals, the limit that was set for these machines' memory.", "barrier_eV": null}], "structures": {"about": "r²SCAN's places in the smaller cell, in Å, of the atoms near the change, at the minimum and then at the saddle, where like atoms are paired by nearness. The saddle needn't lie beside the minimum, so the arrows needn't show a single hop, and an atom's periodic image may be nearer to the guest than the place that is shown.", "unit_cell_ang": [[6.557, 0.0, 0.0], [0.0, 6.557, 0.0], [0.0, 0.0, 6.557]], "supercell_ang": [[0.0, 0.0, 13.115], [13.115, 0.0, 0.0], [0.0, 13.115, 0.0]], "atoms": ["Mo 0.00 0.00 0.00 → 1.62 -1.45 1.62", "Te 1.68 1.69 1.67 → 1.62 1.61 1.62", "Te 1.66 -1.70 -1.71 → 1.63 -1.64 -1.61", "Te -1.71 -1.70 1.66 → -1.61 -1.64 1.63", "Te -1.71 1.67 -1.70 → -1.67 1.63 -1.66", "Cd 3.30 -0.01 -0.02 → 3.41 0.15 -0.18", "Cd -0.02 -0.01 3.29 → -0.18 0.15 3.41", "Cd -0.02 -3.32 -0.02 → -0.09 -3.40 -0.08", "Cd 3.27 -3.30 3.27 → 3.32 -3.40 3.32", "Te 4.89 -1.65 1.62 → 4.85 -1.64 1.60", "Te 1.62 -1.65 4.89 → 1.60 -1.64 4.85"]}, "run_times": ["r²SCAN single point, in the DFT code, 2 runs (65 atoms): 124 to 143 s each on 16 vCPUs (AMD EPYC).", "HSE06 single point, in the DFT code, 2 runs (65 atoms): 782 to 799 s each on 16 vCPUs (AMD EPYC).", "RPA+ single point on r²SCAN's orbitals, in the DFT code, 2 runs (65 atoms): 7,185 to 8,011 s each on 60 vCPUs (Intel Xeon).", "RPA+ single point on HSE06's orbitals, in the DFT code, 2 runs (65 atoms): 5,961 to 9,606 s each on 60 vCPUs (AMD EPYC, Intel Xeon)."]}